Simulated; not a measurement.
{"fragment": "BF2", "formula": "BF2", "face": "Rh(211)", "about": "Part of a network of reactions for the thermal atomic layer deposition of Rh on itself. The slab was cut from the crystal at rev-vdW-DF2's lattice (a = 3.811 Å), and is 8.4 Å thick, with its lowest 50% of atoms held. It has (111) terraces three atoms wide, between (100) steps. In rev-vdW-DF2's tests of this slab with Cl, CO and an adatom, a finer k-mesh than the energies' moved an energy of adsorption by up to 0.02 eV (1.3%), a wider cell (where the site was the same) by 0.006 eV (0.4%), and more held layers by 0.03 eV (1.7%), where the percentages are of those energies' mean size. The clean slab has no moment in rev-vdW-DF2, but r²SCAN+rVV10 has a magnetic state that is 2 meV an atom lower, which isn't used.", "method": "Plane-wave PAW DFT. rev-vdW-DF2 made the structures and vibrations, from starts that learned potentials proposed, and r²SCAN+rVV10, optB88-vdW and RPBE are single points on those structures. optB88-vdW is close kin to rev-vdW-DF2, so their agreement shows little, and RPBE has no dispersion, so it binds large fragments too weakly. A star marks what is adsorbed. Each fragment is alone in its cell on a clean face, where a film that grows is crowded and rough. Energies are electronic, with no zero-point energy unless they say so. The slab is Rh72, with its lowest 36 atoms held, in a cell of 1.07 nm² by 25 Å, with a dipole correction. Its k-mesh is 2×2 shifted for structures and 3×3 for energies, which are extrapolated from a Gaussian smearing of 0.2 eV. Each energy had a search for lower electronic states. rev-vdW-DF2's also tested for a magnet, and the other methods have spin only where it found one. Free molecules and solids were relaxed in rev-vdW-DF2 too, in cells and meshes of their own, and each method has one cutoff for them and the slab. Atoms count as bonded within 1.22 times the sum of their covalent radii plus 0.1 Å, and hollows of different stacking aren't told apart. Wavenumbers are with the slab held still, so by the reduced mass the stretch of a bond to one of its atoms is too low, by up to about half where that atom is much the lighter.", "search": "The learned potential PET-MAD relaxed 112 starts, which were made by docking it at random sites. It then tried 64 changes to the lowest. Another learned potential relaxed 144 more starts. DFT relaxed 5 of the proposed structures.", "known_errors": ["Against 9 binding energies of H, O and small molecules on Ru, Rh and Ir, derived from measurements, the mean absolute error was 0.33 eV (29% of the mean size) in rev-vdW-DF2, 0.49 (43%) in r²SCAN+rVV10, 0.33 (29%) in optB88-vdW and 0.29 (25%) in RPBE. In rev-vdW-DF2, all of them were too strong. RPBE's error is mostly that of NH₃ and two alkanes, which it binds too weakly or not at all. In rev-vdW-DF2, 7 differences between them of over 0.2 eV (0.61 on average) were 25% off, and 100% had the right sign. So rev-vdW-DF2 missed our pass mark (0.2 eV and 25%, with differences under 50% off and 85% right in sign). Trends between faces are barely tested. No measured case had a halogen, a precursor or a large ligand, or was on Mo or a compound.", "A random 75 early fragments were searched again, about three times as hard and from another seed. In rev-vdW-DF2 that found a state over 0.1 eV lower (3% of a mean formation energy) in 6 of them, by at most 0.8 eV. The larger ones among them had had about 50 to 65 starts on PET-MAD, where later ones have 112."], "formation_energy_eV": {"reaction": "2 HF(g) + BH3(g) → BF2* + 2.5 H2(g)", "rev-vdW-DF2": -3.71, "r²SCAN+rVV10": -4.02, "optB88-vdW": -3.75, "RPBE": -2.93, "range": "1.09 eV, 30% of their mean size (0.31 eV without RPBE)", "signs": "agree"}, "in_rev-vdW-DF2": {"bonded": "B to 2 Rh", "bonds_to_the_slab_Å": {"B2–Rh(s)": [2.2, 2.23]}, "own_bonds_Å": {"F1–B2": 1.36, "B2–F3": 1.36}, "bader_charge_e": -0.11, "bader_charges_e": {"F1": -0.85, "B2": 1.58, "F3": -0.85}, "work_function_eV": {"clean": 5.15, "with_it": 5.45}, "d_band_centre_of_the_bonded_atoms_when_clean_eV": -1.74, "largest_move_of_a_slab_atom_Å": 0.12, "wavenumbers_cm-1": "44 88 101 208 211 304 526 990 1135", "poses_and_their_eV_above_it_on_the_structures_mesh": [["B to 2 Rh", 0.0], ["B to 2 Rh", 0.03], ["B to 2 Rh", 0.13], ["B to 1 Rh", 0.16]], "structure_Å": "F1 0.00 0.00 1.63; B2 -1.06 0.50 0.93; F3 -1.76 1.43 1.63; Rh(s) -0.89 0.70 -1.25; Rh(s) -2.33 -1.07 -0.01"}, "run_times": ["a search for a fragment's poses with the learned potential PET-MAD (75 atoms): 438 s on 16 vCPUs (Intel Xeon).", "relaxations with a learned potential, and not DFT (75 atoms): 17 s on one shared H100.", "rev-vdW-DF2 relaxation of a slab, 6 runs (72 to 75 atoms): 34 to 217 s each on 16 vCPUs (AMD EPYC).", "rev-vdW-DF2 single point on a slab, with a search for lower electronic states, 3 runs (72 to 75 atoms): 25 to 1,096 s each on 16 vCPUs (AMD EPYC, Intel Xeon).", "r²SCAN+rVV10 single point on a slab, with a search for lower electronic states, 2 runs (72 to 75 atoms): 122 to 226 s each on 16 vCPUs (AMD EPYC, Intel Xeon).", "optB88-vdW single point on a slab, with a search for lower electronic states, 2 runs (72 to 75 atoms): 38 to 150 s each on 16 vCPUs (AMD EPYC, Intel Xeon).", "RPBE single point on a slab, with a search for lower electronic states, 2 runs (72 to 75 atoms): 29 to 65 s each on 16 vCPUs (AMD EPYC, Intel Xeon).", "rev-vdW-DF2 force constants of an adsorbate by finite differences in the DFT code (75 atoms): 922 s on 16 vCPUs (Intel Xeon)."]}